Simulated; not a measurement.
{"formula": "Tl2NiCl2F2", "space_group": "C2/m", "property": "relaxed structure and formation energy", "method": {"name": "r²SCAN+U+rVV10 (U = 2.4 eV on Ni)", "program": "our DFT code", "known_error": "On oxides and halides with a U in our tests, it missed measured formation enthalpies by 0.03 eV per atom and volumes by 2% on average. Its competing phases and elements may have used any of our builds. Put on one zero, their energies agreed within 0.13 meV per atom in nine of ten, but about one magnetic run in fifty ended in another state."}, "notes": ["A learned potential took the relaxation's first steps, and DFT finished it. No distortion of lower symmetry was looked for, except any that an order of spins or orbitals brings, so the crystal may be unstable against one.", "The values with spin–orbit coupling rest on a further run, with no atom moved and the spins started along c. All the others leave it out. In our tests on six compounds, our DFT code and VASP differed by 0.01 eV per atom on average in the coupling's effect on the formation energy.", "The hull is built from a list of measured and predicted phases of these elements, in the same method. Most of those were relaxed by a learned potential and then loosely by DFT, which in a few left the potential's cell as it was.", "The energies of the metals with a U, and of O₂, F₂ and Cl₂, each have a shift that is fitted to measured formation enthalpies.", "In our tests on fluorides of Cr and Co, the method favoured the metal's higher valence by about 0.2 eV per metal atom, which bears on the energy above the hull.", "The formation energy is relative to hcp Tl, Ni's fitted energy, Cl₂'s fitted energy and F₂'s fitted energy.", "Our list of phases has no other structure of this formula, so none was compared.", "Its gap is called direct or indirect in the zone of the magnetic cell, which is twice as large as the crystal's primitive cell and folds its bands.", "In our tests on five chlorides and bromides, the gap in r²SCAN with a U was up to 1.5 eV too narrow. We have tested no fluoride, whose gap may be several eV too narrow.", "r²SCAN+U+rVV10 can choose the wrong magnetic order, or give one to a crystal that really has none."], "values": {"formation_energy_eV_per_atom": -1.6, "energy_above_hull_meV_per_atom": 45, "band_gap_eV": 3.21, "gap_is_direct": false, "least_direct_gap_eV": 3.24, "density_g_per_cm3": 6.56, "volume_Å3_per_atom": 20.86, "magnetic_order": "antiferromagnetic", "kind_of_order_is_decided_in_this_method": true, "net_moment_μB_per_formula_unit": 0.0, "formation_energy_with_spin_orbit_eV_per_atom": -1.548, "band_gap_with_spin_orbit_eV": 3.19, "dimensions_of_bonding": 2, "is_polar": false, "nearest_neighbours_Å": {"Ni–F": 1.97, "Ni–Cl": 2.45, "Tl–F": 2.57}, "neighbours": {"Tl": "3 F (2 at 2.57 and 1 at 2.59 Å) and 1 Cl at 3.24 Å [TlF₃Cl, all to one side, with angles of 64, 71, 89 and 116°; 2 more Cl at 3.45 Å]", "Ni": "2 F at 1.97 Å (180° apart) and 4 Cl at 2.45 Å [NiF₂Cl₄ octahedron, angles 85 to 95°]", "Cl": "2 Ni at 2.45 Å (95° apart) and 1 Tl at 3.24 Å", "F": "1 Ni at 1.97 Å and 3 Tl (2 at 2.57 and 1 at 2.59 Å)"}, "shortest_distances_of_other_pairs_Å": {"Tl–Tl": 3.6, "Ni–Ni": 3.6, "Tl–Ni": 3.75}, "lowest_mixture_of_other_formulas": [{"formula": "TlCl", "space_group": "Pm-3m", "share_of_atoms": 0.571, "formation_energy_eV_per_atom": -1.158, "structure_is_from": "the Materials Project"}, {"formula": "NiF2", "space_group": "P4_2/mnm", "share_of_atoms": 0.429, "formation_energy_eV_per_atom": -2.294, "structure_is_from": "the Materials Project"}], "energy_above_that_mixture_meV_per_atom": 45}, "structure": {"cell": {"a": 12.323, "b": 3.6, "c": 7.629, "beta": 120.38}, "sites": [["Tl", "4i", 0.1725, 0, 0.7125], ["Ni", "2a", 0, 0, 0], ["Cl", "4i", 0.4467, 0, 0.7515], ["F", "4i", 0.1738, 0, 0.0534]], "relaxed_in": "r²SCAN+U+rVV10 (U = 2.4 eV on Ni)", "before_relaxation": {"source": "a calculated one from the Alexandria database", "space_group": "C2/m", "cell": {"a": 12.684, "b": 3.724, "c": 7.676, "beta": 119.18}, "sites": [["Tl", "4i", 0.18, 0, 0.7172], ["Ni", "2a", 0, 0, 0], ["Cl", "4i", 0.453, 0, 0.754], ["F", "4i", 0.1707, 0, 0.0566]]}}, "notes_on_the_results": {"notes": ["Through its 1 Cl and 3 F, Tl shares edges with 2 Tl and 2 Ni, and corners with 2 Tl (Tl–F–Tl 89°) and 1 Ni. Through its 4 Cl and 2 F, Ni shares edges with 4 Tl and 2 Ni, and corners with 2 Tl.", "The strongest bonds, judged by their lengths, form layers, and the shortest contact between those is Tl–Cl at 3.56 Å.", "Occupations of the d shells' natural orbitals, out of 1 for each spin, with U = 2.4 eV on Ni: Ni, majority 1.00 × 4, 0.99 and minority 1.00 × 3, 0.14 × 2."]}, "run_times": {"relaxation_and_ground_state": ["The learned potential PET-OMat, first guess at the structure, which DFT may not use (7 atoms): 7 s on 4 vCPUs (AMD EPYC).", "Our DFT code, r²SCAN+U+rVV10 single point, 10 runs: from 6 s (7 atoms, 81 k-points, light settings) to 17 s (14 atoms, 40 k-points, spin-polarised, light settings) on 4 vCPUs (Intel Xeon), summing to 2.1 min.", "Our DFT code, r²SCAN+U+rVV10 single point, 3 runs (spin-polarised, light settings): from 6 s (14 atoms, 40 k-points) to 15 s (28 atoms, 36 k-points) on 16 vCPUs (Intel Xeon), summing to 33 s.", "Our DFT code, r²SCAN+U+rVV10 relaxation, 4 runs (spin-polarised): from 10 s (7 atoms, 60 k-points, 9 steps) to 18 s (7 atoms, 288 k-points, 2 steps) on 16 vCPUs (Intel Xeon), summing to 54 s.", "Our DFT code, r²SCAN+U+rVV10 single point with band energies, 4 runs (14 atoms, spin-polarised): from 8 s (36 k-points, bands at 13 k-points) to 62 s (150 k-points, bands at 99 k-points) on 16 vCPUs (Intel Xeon), summing to 1.8 min.", "Our DFT code, r²SCAN+U+rVV10+SOC single point with band energies (14 atoms, 36 k-points, bands at 13 k-points): 20 s on 16 vCPUs (Intel Xeon).", "Together these used 67 vCPU-minutes."]}}